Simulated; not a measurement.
{"formula": "Pr2Ti2O5S2", "space_group": "I4/mmm", "property": "Seebeck coefficient against doping and temperature", "of": {"carriers": "electrons"}, "method": {"name": "Boltzmann equation at a constant relaxation time, on HSE06's bands without spin–orbit coupling, as our own script fitted them to its levels and r²SCAN's", "program": "Our DFT code and BoltzTraP2 26.3.1", "known_error": "In our only tests with gaps over 1 eV in r²SCAN, on three oxides and TiCoSb, whose gaps reach 2.2 eV, it fell short of all 14 measured coefficients, typically by a third. Those tests were with spin–orbit coupling. Our checks add no k-points between the lines that a note describes, so a value can occasionally be off by several times what they show, above all where many bands cross near an edge, as in a supercell."}, "notes": ["Each mass is that of one parabolic band with as many electrons and the same conductivity or Seebeck coefficient.", "While one sign of carrier conducts, the coefficient depends on how the relaxation time changes with energy, and not on its length. The second set of values has scattering in proportion to the density of states, which in doped crystals missed measurements by more, nearly always falling short, and sometimes had the wrong sign.", "The highest power factor is sought among the dopings of 10¹⁷ to 10²¹ per cm³ that give the coefficient the carriers' own sign, and leave the Fermi level within 0.5 eV of the gap.", "Doping only moves the Fermi level in the static crystal's bands, which is crude at 10²¹ per cm³. Phonon drag and polarons are left out, and whether the crystal can be so doped or so heated isn't calculated.", "The remaining notes are on the crystal's structure and ground state.", "Pr is calculated as trivalent, with its 4f electrons held in the core, so their moment and levels are left out. Its PAW file is pslibrary's, regenerated with an added f projector that was set by agreement with VASP.", "Pr's filled 4f level can really lie above the anions' bands, and narrow the gap greatly.", "The gap in r²SCAN is typically 20 to 30% too narrow, by our tests."], "caution": "Some of these results are doubtful; see the notes after them.", "values": {"net_doping_per_cm3": [1e+18, 1e+19, 1e+20, 1e+21], "seebeck_coefficient_microvolt_per_K": {"300 K": [-560, -362, -171, -30], "600 K": [-628, -430, -233, -59], "900 K": [-668, -469, -272, -93]}, "seebeck_coefficient_with_scattering_by_density_of_states_microvolt_per_K": {"300 K": [-530, -334, -153, -25], "600 K": [-610, -412, -218, -41], "900 K": [-647, -449, -251, -56]}, "seebeck_coefficient_by_axis_microvolt_per_K": {"a": {"300 K": [-560, -362, -171, -30], "600 K": [-628, -430, -233, -59], "900 K": [-668, -469, -272, -93]}, "c": {"300 K": [null, null, null, null], "600 K": [null, null, null, null], "900 K": [null, null, null, null]}}, "conductivity_over_relaxation_time_1e18_per_ohm_m_s": {"300 K": [0.033, 0.33, 3.2, 28], "600 K": [0.031, 0.31, 3.1, 27], "900 K": [0.03, 0.3, 2.9, 25]}, "conductivity_over_relaxation_time_by_axis_1e18_per_ohm_m_s": {"a": {"300 K": [0.049, 0.49, 4.8, 42], "600 K": [0.047, 0.47, 4.6, 41], "900 K": [0.044, 0.44, 4.4, 38]}, "c": {"300 K": [null, null, null, null], "600 K": [null, null, null, null], "900 K": [null, null, null, null]}}, "undoped_seebeck_coefficient_microvolt_per_K": {"900 K": 60}, "undoped_seebeck_coefficient_with_scattering_by_density_of_states_microvolt_per_K": {"900 K": -38}, "undoped_seebeck_coefficient_by_axis_microvolt_per_K": {"a": {"900 K": null}, "c": {"900 K": null}}, "undoped_conductivity_over_relaxation_time_1e18_per_ohm_m_s": {"900 K": 3.5e-05}, "undoped_conductivity_over_relaxation_time_by_axis_1e18_per_ohm_m_s": {"a": {"900 K": 5.2e-05}, "c": {"900 K": null}}, "undoped_carriers_of_each_sign_per_cm3": {"900 K": 560000000000000.0}, "fermi_level_above_the_conduction_band_bottom_eV": {"300 K": [-0.11, -0.05, 0.03, 0.25], "600 K": [-0.26, -0.14, -0.01, 0.24], "900 K": [-0.44, -0.26, -0.07, 0.22]}, "conductivity_mass_in_electron_masses": {"300 K": [0.87, 0.87, 0.88, 0.99], "600 K": [0.9, 0.9, 0.91, 1.0], "900 K": [0.95, 0.95, 0.96, 1.1]}, "seebeck_mass_in_electron_masses": {"300 K": [1.7, 1.7, 1.6, 0.99], "600 K": [1.4, 1.4, 1.4, 1.0], "900 K": [1.3, 1.3, 1.3, 1.1]}, "highest_power_factor_over_relaxation_time_1e10_W_per_m_K2_s": {"300 K": 9.4, "600 K": 19, "900 K": 28}, "doping_at_that_power_factor_per_cm3": {"300 K": 1e+20, "600 K": 2e+20, "900 K": 3e+20}, "seebeck_coefficient_at_that_power_factor_microvolt_per_K": {"300 K": -159, "600 K": -169, "900 K": -170}, "gap_of_these_bands_eV": 2.05}, "structure": {"cell": {"a": 3.866, "c": 23.421}, "sites": [["Pr", "4e", 0, 0, 0.3351], ["Ti", "4e", 0, 0, 0.0765], ["O", "2a", 0, 0, 0], ["O", "8g", 0, 0.5, 0.0949], ["S", "4e", 0, 0, 0.2029]], "relaxed_in": "r²SCAN", "starting_structure": "a measured one from the Crystallography Open Database"}, "ground_state": {"method": "r²SCAN", "program": "our DFT code", "energy_above_hull_meV_per_atom": 0, "magnetic_order_without_4f_moments": "none"}, "notes_on_the_results": {"notes": ["The bands are r²SCAN's, corrected by a fit to HSE06's own levels at 58 k-points. Near the edges the fit misses a point that is left out of it by about 2 meV, on average.", "The bands have a gap of 2.05 eV, against a gap of 1.23 eV in r²SCAN. The 4f electrons of Pr are held in the core. That leaves out their moments, which would scatter the carriers, and their levels, which may lie in the gap and trap them.", "Within 0.3 eV of their bottom, the conduction bands have minima at Γ (one valley) and at the zone-boundary point k = (0, 0, 1) (one valley, 0.03 eV higher). Here k is in the reciprocal axes of the conventional cell. Valleys with a barrier of under 15 meV between them count as one. Where two bands cross, the interpolation can make the crossing look like a valley.", "These bands leave out spin–orbit coupling, which our DFT code can't give with the PAW files that we made to hold 4f in the core. It would change the coefficient wherever it splits or moves a band's edge. In VASP's r²SCAN, the bands have a gap of 1.15 eV with it, and a gap of 1.23 eV without.", "The sums count the calculated bands' states within 1.2 eV of the band edges, with BoltzTraP2's limit on the Fermi function's argument (fd._FD_XMAX) set to 60. For the second set, our script finds the mean squared velocity at each energy in bins of 0.005 meV, on up to eight randomly shifted k-meshes.", "BoltzTraP2 interpolated the bands from 418 k-points that symmetry leaves distinct, and misses further points near the edges by about 2 meV. The crystal's lattice planes lie up to 11.7 Å apart, so each k-point near a band edge was put on a line of 16 across the zone, at right angles to those planes. As a check, the sums were repeated with lines of half as many, and with a Fourier series that is smoother from one line to the next, each time with other random shifts. That changes the given tables of Seebeck coefficients and conductivities by 5% or less, with a coefficient's size taken as at least 86 μV/K and at most 500. Any that it changes by over 5%, or doesn't give, is null, as is an axis's coefficient wherever its conductivity is. So is any mass or power factor that rests on one, or itself changes by over 10%, or whose best doping isn't settled. The values along an axis are null wherever it conducts under 2% as well as the best, since the fit's errors of a few meV can exceed the bands' own dispersion along it.", "The undoped values hang on the gap, and the coefficient above all on the assumption that electrons and holes have the same relaxation time. At 900 K the two sets disagree even in its sign, so the bands alone don't settle it. At 900 K they hold only for a perfect crystal, since a real one's defects can outnumber so few carriers. At 300 and 600 K so few carriers cross the gap that they aren't given.", "The values without an axis are for grains of all orientations side by side. It can conduct under 5% as well along c as it does at best, so the coefficient there is of little use."]}, "run_times": {"this_property": ["Our DFT code, r²SCAN single point with band energies, 5 runs (11 atoms, 49 k-points): from 6 s (bands at 3 k-points) to 11 s (bands at 64 k-points) on 4 vCPUs (AMD EPYC), summing to 43 s.", "Gaussian-process model of a hybrid's correction to the bands, 3 runs: 1 to 2 s each on 4 vCPUs (Intel Xeon), summing to 4 s.", "Our DFT code, HSE06 single point with band energies, 2 runs (11 atoms, 49 k-points, light settings): 2.9 min (bands at 20 k-points) and 4.0 min (bands at 28 k-points) on 16 vCPUs (AMD EPYC).", "Our DFT code, r²SCAN single point with band energies, 2 runs (11 atoms, 49 k-points): 7 s (bands at 147 k-points) and 9 s (bands at 148 k-points) on 16 vCPUs (Intel Xeon).", "BoltzTraP2, band interpolation and Boltzmann transport, 3 runs (11 atoms, 9 bands): from 16 s (225 irreducible k-points) to 24 s (418 irreducible k-points) on 4 vCPUs (AMD EPYC), summing to 59 s.", "BoltzTraP2, band interpolation and search for valleys (11 atoms, 9 bands, 129 irreducible k-points): 4 s on 4 vCPUs (AMD EPYC).", "Together these used 2.0 vCPU-hours."]}}